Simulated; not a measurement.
{"formula": "PdGeS", "space_group": "Pca2_1", "property": "phonon spectrum", "method": {"name": "harmonic phonons by finite displacements in r²SCAN", "program": "The DFT code for the forces and phonopy 4.13 for the interpolation, with our own scripts for the force constants and sums", "known_error": "In our tests of r²SCAN on insulators without moments, the highest optical frequency at Γ, without any longitudinal shift, was typically 1.3% from the measured one (91 crystals) and the entropy at 298 K 1.2% (62), with nine in ten within about 6 and 4%, but one soft polar mode was 30% too low."}, "notes": ["The force constants are from frozen waves at 8 distinct wavevectors, on a superlattice that is at least 11 Å across.", "The LO–TO splitting is from Born charges and ε∞ found by perturbation theory with r²SCAN.", "The optical frequencies at Γ are without the shift of the longitudinal modes.", "The sums over the modes are given whether or not the crystal survives to each temperature, and leave out anharmonicity and thermal expansion.", "An instability between the calculated wavevectors could be missed, as could a weak one to a uniform strain.", "The Debye temperature is that of a Debye spectrum with the same mean frequency, and can lie far from the usual one, which rests on the sound waves.", "The dispersion's lines are in the reciprocal axes of the conventional cell, and run from Γ up to the wave that doubles the primitive cell. A point with * is interpolated, which is least sure for the lowest branches, and can make a real mode imaginary. At ζ = 0 the longitudinal modes have their shift for that direction.", "Wavevectors q are in the reciprocal axes of the conventional cell."], "caution": "The crystal's structure or ground state is in some doubt; see the notes after the results.", "values": {"has_imaginary_modes": false, "highest_frequency_cm-1": 361, "optical_frequencies_at_gamma_cm-1": [112, 112, 113, 117, 122, 125, 165, 167, 167, 191, 193, 194, 196, 198, 207, 208, 208, 215, 242, 248, 253, 271, 275, 277, 278, 279, 292, 296, 298, 332, 348, 353, 353], "highest_longitudinal_frequency_at_gamma_cm-1": 354, "frequencies_at_zone_boundary_cm-1": {"q = (0, 1/2, 0)": [67, 71, 77, 83, 123, 124, 124, 141, 143, 153, 155, 166, 173, 176, 178, 182, 204, 210, 220, 224, 226, 241, 246, 263, 266, 275, 284, 286, 287, 292, 293, 298, 337, 350, 354, 356], "q = (0, 0, 1/2)": [74, 74, 75, 75, 134, 134, 136, 136, 144, 144, 145, 145, 178, 178, 185, 185, 211, 211, 217, 217, 241, 241, 251, 251, 268, 268, 274, 274, 290, 290, 302, 302, 342, 342, 352, 352], "q = (1/2, 0, 0)": [75, 75, 76, 76, 126, 126, 138, 138, 140, 140, 155, 155, 175, 175, 183, 183, 213, 213, 215, 215, 240, 240, 250, 250, 266, 266, 275, 275, 295, 295, 300, 300, 342, 342, 352, 352], "q = (1/2, 1/2, 0)": [91, 91, 108, 108, 114, 114, 128, 128, 148, 148, 158, 158, 169, 169, 180, 180, 206, 206, 225, 225, 231, 231, 248, 248, 275, 275, 287, 287, 298, 298, 299, 299, 348, 348, 358, 358], "q = (0, 1/2, 1/2)": [98, 98, 104, 104, 122, 122, 122, 122, 147, 147, 153, 153, 175, 175, 179, 179, 211, 211, 216, 216, 236, 236, 246, 246, 277, 277, 281, 281, 295, 295, 303, 303, 348, 348, 356, 356], "q = (1/2, 0, 1/2)": [105, 105, 105, 105, 117, 117, 117, 117, 150, 150, 150, 150, 179, 179, 179, 179, 211, 211, 211, 211, 244, 244, 244, 244, 280, 280, 280, 280, 300, 300, 300, 300, 351, 351, 351, 351], "q = (1/2, 1/2, 1/2)": [114, 114, 114, 114, 120, 120, 120, 120, 141, 141, 141, 141, 188, 188, 188, 188, 201, 201, 201, 201, 239, 239, 239, 239, 288, 288, 288, 288, 303, 303, 303, 303, 359, 359, 359, 359]}, "dispersion_cm-1": {"(ζ, 0, 0)": {"ζ = 0": [0, 0, 0, 112, 112, 113, 118, 122, 125, 165, 167, 168, 191, 193, 194, 196, 198, 207, 208, 215, 228, 247, 248, 253, 271, 275, 277, 279, 279, 292, 296, 300, 332, 348, 353, 354], "ζ = 1/4*": [39, 39, 78, 103, 106, 120, 124, 128, 131, 156, 158, 166, 182, 185, 189, 190, 207, 211, 213, 216, 234, 244, 248, 253, 270, 271, 274, 277, 286, 293, 299, 300, 335, 347, 352, 354], "ζ = 1/2": [75, 75, 76, 76, 126, 126, 138, 138, 140, 140, 155, 155, 175, 175, 183, 183, 213, 213, 215, 215, 240, 240, 250, 250, 266, 266, 275, 275, 295, 295, 300, 300, 342, 342, 352, 352]}, "(0, ζ, 0)": {"ζ = 0": [0, 0, 0, 112, 113, 113, 117, 122, 125, 165, 167, 167, 191, 193, 195, 196, 198, 207, 208, 209, 215, 242, 248, 266, 271, 275, 277, 278, 279, 295, 296, 298, 332, 352, 353, 353], "ζ = 1/4*": [37, 39, 77, 102, 107, 118, 122, 128, 130, 160, 163, 167, 183, 184, 186, 190, 202, 209, 214, 219, 222, 241, 247, 264, 270, 277, 280, 280, 282, 293, 295, 299, 334, 351, 353, 355], "ζ = 1/2": [67, 71, 77, 83, 123, 124, 124, 141, 143, 153, 155, 166, 173, 176, 178, 182, 204, 210, 220, 224, 226, 241, 246, 263, 266, 275, 284, 286, 287, 292, 293, 298, 337, 350, 354, 356]}, "(0, 0, ζ)": {"ζ = 0": [0, 0, 0, 112, 113, 115, 117, 122, 125, 165, 167, 167, 191, 193, 194, 196, 206, 208, 208, 215, 230, 242, 248, 253, 271, 275, 277, 278, 280, 292, 296, 298, 334, 348, 353, 353], "ζ = 1/4*": [38, 40, 79, 104, 105, 123, 125, 125, 131, 157, 158, 164, 184, 187, 189, 191, 208, 209, 215, 217, 236, 242, 249, 253, 268, 274, 274, 275, 282, 296, 297, 299, 337, 349, 349, 353], "ζ = 1/2": [74, 74, 75, 75, 134, 134, 136, 136, 144, 144, 145, 145, 178, 178, 185, 185, 211, 211, 217, 217, 241, 241, 251, 251, 268, 268, 274, 274, 290, 290, 302, 302, 342, 342, 352, 352]}}, "density_of_states": {"bin_width_cm-1": 20, "percent_of_modes": [0, 0, 1, 2, 4, 8, 9, 8, 7, 5, 10, 4, 7, 7, 11, 4, 1, 10, 0]}, "mean_frequency_cm-1": 214, "mean_frequency_by_element_cm-1": {"Pd": 169, "Ge": 187, "S": 284}, "debye_temperature_of_the_mean_frequency_K": 410, "widest_gap_cm-1": 28, "branch_groups": [{"branches": 32, "range_cm-1": [0, 304], "kinetic_energy_percent": {"Pd": 37, "Ge": 35, "S": 27}}, {"branches": 4, "range_cm-1": [332, 361], "kinetic_energy_percent": {"S": 82, "Ge": 18}}], "zero_point_energy_meV_per_atom": 39.7, "vibrational_free_energy_meV_per_atom": {"50 K": 39, "100 K": 37, "200 K": 23, "298 K": -1, "600 K": -115, "1000 K": -327}, "vibrational_entropy_J_per_K_mol_atoms": {"50 K": 1.7, "100 K": 7.4, "200 K": 19.0, "298 K": 27.6, "600 K": 44.1, "1000 K": 56.7}, "isochoric_heat_capacity_J_per_K_mol_atoms": {"50 K": 4.3, "100 K": 12.6, "200 K": 20.3, "298 K": 22.6, "600 K": 24.3, "1000 K": 24.7}, "isochoric_specific_heat_at_298_K_J_per_g_K": 0.321, "mean_on_site_force_constant_N_per_m": {"Pd": 203, "Ge": 170, "S": 160}, "rms_displacement_along_one_axis_at_298_K_Å": {"Pd": 0.065, "Ge": 0.072, "S": 0.071}, "rms_displacement_along_one_axis_at_0_K_Å": {"Pd": 0.033, "Ge": 0.038, "S": 0.046}, "rms_displacement_by_axis_at_298_K_Å": {"Pd": {"a": 0.065, "b": 0.064, "c": 0.065}, "Ge": {"a": 0.071, "b": 0.072, "c": 0.072}, "S": {"a": 0.07, "b": 0.072, "c": 0.071}}}, "structure": {"cell": {"a": 5.909, "b": 5.969, "c": 5.872}, "sites": [["Pd", "4a", 0.0041, 0.2496, 0], ["Ge", "4a", 0.1089, 0.367, 0.3905], ["S", "4a", 0.1153, 0.8616, 0.1113]], "relaxed_in": "r²SCAN", "starting_structure": "a calculated one, made by putting other elements into a structure from the Materials Project or the Crystallography Open Database and relaxing it with the learned potential PET-OMat"}, "ground_state": {"method": "r²SCAN", "program": "dft", "energy_above_hull_meV_per_atom": 0, "magnetic_order": "none"}, "notes_on_the_results": {"notes": ["The zone's boundary is listed only where a wave doubles the cell. The softest mode there has 46% of its kinetic energy on Ge and 45% on Pd, and moves the atoms mostly along c. Ge moves furthest.", "The remaining notes are on the crystal's structure and ground state.", "In r²SCAN, a gap as narrow as this crystal's is often half the real one, or less."]}, "run_times": {"this_property": ["r²SCAN single point (12 atoms, 256 k-points): 92 s on 4 vCPUs (Intel Xeon).", "r²SCAN single point, 81 runs: from 19 s (12 atoms, 256 k-points) to 98 s (24 atoms, 128 k-points) on 16 vCPUs, summing to 74 min.", "r²SCAN DFPT permittivity and Born charges with their ground state (12 atoms, 200 k-points, 648-point k-mesh for the density and further k-points of its own for the field's response): 2.0 min on 16 vCPUs (Intel Xeon).", "phonopy, phonon spectrum and thermal properties from given force constants (12 atoms): 2 s on 4 vCPUs (AMD EPYC).", "phonopy, phonon density of states from given force constants (12 atoms): 1 s on 4 vCPUs (AMD EPYC).", "phonopy, phonon dispersion from given force constants (12 atoms): 1 s on 4 vCPUs (AMD EPYC).", "Together these used 20 vCPU-hours."]}}